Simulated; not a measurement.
{"formula": "YRhO3", "space_group": "C2/c", "property": "refractive index and optical absorption", "method": {"name": "r²SCAN by independent particles, moved to HSE06's gap, without excitons, local fields, phonons or spin–orbit coupling", "program": "dft"}, "notes": ["If this gap lies between the filled and the empty d levels of Rh, excitations within that shell can absorb light far below it.", "The onsets share the error of HSE06's gap. In our tests on 13 compounds of Ru, Rh or Os without moments, to which it gave under 2.3 eV, HSE06's gap was always wider than the measured one, by 0.35 eV on average.", "The remaining notes are on the crystal's structure and ground state.", "In our tests on compounds of Rh, Ir, Pd, Pt or Au with oxygen or a halogen, the gap in r²SCAN was typically 30 to 50% narrower than HSE06's, which may itself be too wide."], "caution": "Some of these results are doubtful; see the notes after them.", "structure": {"cell": {"a": 9.795, "b": 5.483, "c": 9.269, "beta": 110.15}, "sites": [["Y", "8f", 0.1426, 0.186, 0.6345], ["Rh", "4c", 0.25, 0.25, 0], ["Rh", "4e", 0, 0.272, 0.25], ["O", "8f", 0.0662, 0.2282, 0.0613], ["O", "8f", 0.1489, 0.4622, 0.8179], ["O", "8f", 0.176, 0.0478, 0.3625]], "relaxed_in": "r²SCAN", "starting_structure": "a calculated one from the Alexandria database"}, "values": {"refractive_index_at_long_wavelengths": 2.6, "electronic_permittivity": 6.77, "refractive_index_at_589_nm": 2.86, "refractive_index_at_589_nm_by_polarisation": {"at 12° from c": 2.81, "along b": 2.86, "at 32° from a": 2.9}, "birefringence_at_long_wavelengths": 0.066, "birefringence_at_589_nm": 0.088, "abbe_number": null, "onset_of_direct_absorption_at_1_per_μm_eV": 2.67, "onset_above_band_gap_eV": 0.05, "onset_of_direct_absorption_at_10_per_μm_eV": 2.86, "direct_absorption_at_589_nm_per_μm": 0, "efficiency_of_an_ideal_solar_cell_0.5_μm_thick_by_direct_absorption_percent": 9.3}, "ground_state": {"method": "r²SCAN", "program": "dft", "energy_above_hull_meV_per_atom": 86, "magnetic_order": "none"}, "notes_on_the_results": {"notes": ["The shift to HSE06's gap, of 1.39 eV, is probably set by d or f levels. It would then be false for the other transitions, and this spectrum far from the real one.", "Every transition is moved up by 1.39 eV, which makes the least direct gap 2.62 eV, as in HSE06. That is also its band gap.", "The transition across r²SCAN's least direct gap, at Γ, is forbidden or nearly so: its Kane energy 2|p|²/m is under 0.01 eV. The first transition at that point whose mean Kane energy is 1 eV or more lies 2.26 eV higher.", "The polarisations' onsets lie close together: their spread, from where one reaches 1 per μm to where all do, is 0.02 eV.", "Up to 10 eV, the mean ε₂, smoothed by 0.1 eV, has peaks of 8.7 at 3.8 eV and 5.6 at 8.0 eV.", "The mean index rises by 0.3402 from 656 to 486 nm, for an Abbe number of 5.5, which doesn't count, since the crystal absorbs at or near those wavelengths.", "Sunlight (AM1.5G) offers 4.9 mA/cm² above the band gap of 2.62 eV, of which a film 500 nm thick on a mirror, with no reflection at its front, absorbs 4.4. With only the radiative loss of a perfect absorber with that gap, a film's efficiency would be 9.3%. That is as uncertain as the absorption near the edge.", "The shift exceeds the gap that it corrects, so the strength of the absorption near the edge is uncertain.", "The remaining notes are on the crystal's structure and ground state.", "The crystal lies 86 meV per atom above another structure of this formula, one from the Materials Project in space group Pnma."], "on_the_method": {"known_error": "In our test on pyrite, in which so large a shift was set by d levels, this method put the edge of absorption over 1 eV too high."}}, "run_times": {"this_property": ["HSE06 single point with band energies (20 atoms, 64 k-points, bands at 6 k-points): 50 s on 16 vCPUs (Intel Xeon).", "r²SCAN single point with independent-particle optics (20 atoms, 75 k-points, 186 bands, k·p interpolation between the k-points): 4.1 min on 4 vCPUs (AMD EPYC).", "r²SCAN single point with independent-particle optics (20 atoms, 75 k-points, 1 k-point for the optics, 66 empty bands): 50 s on 4 vCPUs (AMD EPYC).", "Together these used 33 vCPU-minutes."]}}